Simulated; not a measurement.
{"formula": "YWB4", "space_group": "Pbam", "property": "point defect", "of": {"defect": "Si on B's site", "site": ["B", "4h", 0.214, 0.8139, 0.5]}, "method": {"name": "HSE06 supercell at one k-point, with the atoms held where r²SCAN left them after a search in PBEsol, and corrected for its size", "program": "VASP 6.6.1, with our DFT code for the band gap and the permittivities, and pydefect 0.10.1 for the correction", "known_error": "Twenty donors' levels were 0.13 eV from measured ones on average, but the eight deeper than 0.1 eV were 0.3 off and the worst 1.2."}, "notes": ["Only the nearest neighbours are listed, so longer bonds may be left out.", "A shallow level's depth isn't the hybrid's own, since the model takes its mass and permittivity from the study in r²SCAN.", "The remaining notes are on the crystal's structure and ground state.", "In an intermetallic compound, boride, carbide or silicide of a transition metal, the gap in r²SCAN can be too wide as well as too narrow."], "caution": "Some of these results are doubtful; see the notes after them.", "values": {"host_band_gap_eV": 0.42, "stable_charges": [1, 0], "transition_levels": [{"charges": "+1/0", "above_valence_band_eV": 0.42, "below_conduction_band_eV": 0.0, "kind": "shallow donor"}]}, "structure": {"cell": {"a": 6.03, "b": 11.653, "c": 3.62}, "sites": [["Y", "4g", 0.1272, 0.1494, 0], ["W", "4g", 0.1297, 0.4161, 0], ["B", "4h", 0.024, 0.693, 0.5], ["B", "4h", 0.1136, 0.5472, 0.5], ["B", "4h", 0.1341, 0.9681, 0.5], ["B", "4h", 0.214, 0.8139, 0.5]], "relaxed_in": "r²SCAN", "starting_structure": "a calculated one from the Materials Project"}, "ground_state": {"method": "r²SCAN", "program": "our DFT code", "energy_above_hull_meV_per_atom": 0, "magnetic_order": "none"}, "notes_on_the_results": {"notes": ["Charges from +1 to −1 were calculated, in a supercell of 96 atoms whose images lie 9.4 Å apart. There, at one mean-value k-point, away from Γ, VASP relaxed ten defect structures with PBEsol, and then, with r²SCAN, the best at each charge that the defect held. A relaxation stops, often at its first step in the second functional, once it is predicted to gain under 4 meV more in the first or 8 meV in the second, and that gain is counted. One that runs out of steps may have up to 50 meV left. The size correction (after Kumagai and Oba) uses a static permittivity of 28 to 33 by axis, from our DFT code's perturbation theory with r²SCAN. That functional gives this crystal a direct gap of only 0.43 eV, so the permittivity is a rough one, from a coarse k-mesh that avoids the points of high symmetry. Of three sites it is on the one that is lowest at a charge of +1, by 0.27 and 1.34 eV in PBEsol. Its other charges were started only there, and on another site its levels may differ. Of the four sites that B has, only three were calculated.", "VASP then ran HSE06 on two of the defect's structures and on the perfect cell, with the atoms held. Those are the states that were stable in r²SCAN or might become so, and the hybrid hasn't tested any other charge. The valence-band top is the perfect cell's highest level, moved by r²SCAN's step from its k-point to the true top, and the gap of 0.4 eV is HSE06's by our DFT code. These values leave out spin–orbit coupling, which hardly changes the ground state's gap.", "As the Fermi level rises through the gap, the defect's charge goes from +1 to 0. (+1/0) is shallow: no deeper state of its electron was found, and a hydrogen-like model with a calculated band mass of 0.49 free-electron masses binds it by under 0.01 eV. No negative state was found to be stable in the gap.", "Counting from the valence-band top, the study from r²SCAN's energies, in the same gap, has (+1/0) shallow, under 0.01 eV from the conduction-band bottom by a hydrogen-like model.", "At a charge of +1, it has 3 B at 1.94 to 2.03 Å, where B had 3 B at 1.82 to 1.87 Å.", "In HSE06 some of the charge is in a band at a charge of 0, so that state is left out.", "At a charge of −1 the extra electrons spread widely from each of the search's usual starting structures that settled in PBEsol, whose conduction band lies too low. So four distorted starting structures were relaxed again at a k-point where that band lies 0.20 eV higher. None gave a settled structure with those electrons localised in the gap. A DX centre isn't ruled out.", "These further numbers aren't settled. A state at a charge of 0 isn't counted, since some of the charge is in a band. If it is counted, then by HSE06's own states, at +1 and 0, (+1/0) lies 0.28 eV inside the conduction band. The energy of so spread an electron depends on the cell. At its one k-point, the perfect crystal's lowest empty level lies 0.56 eV above the conduction-band bottom, and the electron gains up to 0.13 eV by exchange with itself."]}, "run_times": {"this_property": ["Our DFT code, r²SCAN single point (24 atoms, 32 k-points): 9 s on 4 vCPUs (AMD EPYC).", "Our DFT code, HSE06 single point with band energies, 3 runs (24 atoms, 64 k-points): from 3.4 min (bands at 6 k-points) to 3.6 min (bands at 8 k-points) on 16 vCPUs (AMD EPYC), summing to 10 min.", "Our DFT code, r²SCAN single point with band energies (24 atoms, 72 k-points, bands at 4 k-points): 16 s on 4 vCPUs (AMD EPYC).", "Our DFT code, r²SCAN DFPT permittivity and Born charges with their ground state (24 atoms, 30 k-points): 2.6 min on 16 vCPUs (AMD EPYC).", "Our DFT code, r²SCAN DFPT Γ-point phonons with their ground state (24 atoms, 30 k-points): 17 min on 16 vCPUs (AMD EPYC).", "pydefect, finite-size charge corrections, 10 runs: 2 to 4 s each on 4 vCPUs (AMD EPYC), summing to 36 s.", "Its runs, timed or not, include those on the perfect crystal, and the semilocal search for the defect's structures."]}}